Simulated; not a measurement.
{"formula": "SrRh2Ga2", "space_group": "I4/mmm", "property": "optical response and colour of a metal", "method": {"name": "r²SCAN", "program": "dft", "known_error": "In our tests on 21 metals, its reflectance near 633 nm missed the measured one by 4 percentage points in the median, but by 19 to 28 in copper, TiN and AuAl₂, and in an earlier test by 38 in VN."}, "notes": ["The spectrum is that of independent particles, without local fields or spin–orbit coupling. The free electrons' damping isn't calculated, but taken as 0.1 eV. The transitions between bands are smeared by 0.1 eV, and their lifetimes, which would smooth peaks and dips, are left out.", "A reflectance is a flat surface's at normal incidence, and the colour is that of its mirror reflection in daylight. They and ε are means over polarisations. The film is free-standing and has that mean ε, and the sunlight is AM1.5G. The sphere is far smaller than the wavelength, and a value for a range is a mean over photon energy. The dip is the lowest clear local minimum from 390 to 750 nm, and its place is only rough.", "The lowest plasmon is taken as the first energy at which ε₁ rises through zero with an ε₂ under 2, or under 5 if that zero is sharp. The strongest peak of energy loss can lie far higher. Over 8 eV ε₁ often grazes zero, so the plasmon can be many eV wide, and another zero could have counted. Its energy hasn't been tested against measurement."], "structure": {"cell": {"a": 4.361, "c": 10.119}, "sites": [["Sr", "2a", 0, 0, 0], ["Rh", "4d", 0, 0.5, 0.25], ["Ga", "4e", 0, 0, 0.3616]], "relaxed_in": "r²SCAN", "starting_structure": "a calculated one from the Alexandria database"}, "values": {"unscreened_plasma_energy_of_free_electrons_eV": 2.63, "polarisation_of_plasmon_and_onset": "none, as they are those of the mean ε", "lowest_plasmon_eV": 13.03, "interband_onset_eV": null, "reflectance_percent": {"450 nm": 51, "550 nm": 49, "633 nm": 60, "650 nm": 62}, "permittivity_at_633_nm": {"ε1": -7.1, "ε2": 18}, "dip_in_reflectance": {"wavelength_nm": 480, "reflectance_percent": 48}, "interband_ε2": {"0.5 eV": 33, "0.75 eV": 41, "1 eV": 54, "1.25 eV": 34, "1.5 eV": 24, "2 eV": 17, "3 eV": 9.6, "5 eV": 4.2}, "plasmonic_quality_−ε1/ε2_at_633_nm": 0.39, "colour_CIELAB": {"L*": 77, "a*": 7, "b*": 1, "C*": 7}, "sunlight_absorbed_by_an_opaque_piece_percent": 41, "daylight_through_a_10_nm_film_percent": 31, "width_of_hyperbolic_range_eV": 0.0, "absorption_of_a_small_sphere_in_water_um2_per_um3": {"400 to 700 nm": 21, "700 to 1350 nm": 4.3}, "mean_interband_ε2_from_800_to_2500_nm": 38}, "ground_state": {"method": "r²SCAN", "program": "dft", "energy_above_hull_meV_per_atom": 0, "magnetic_order": "none"}, "notes_on_the_results": {"notes": ["The free electrons' plasma energy is 2.63 eV (2.6 across c and 2.7 along c). The mean ε₁ first rises through zero at 0.35 eV, but with an ε₂ of 53 that is too damped to count as a plasmon. The lowest zero that is sharp, or has little loss, is the plasmon at 13.03 eV.", "Up to 8 eV, the mean ε₂ of the transitions between bands has a local peak of 54 at 1.0 eV. It is already over 1 at 0.3 eV, the lowest energy that is looked at, so no onset is given. A clear window, in which it stays under 1 just above the plasmon, is looked for only where the plasmon lies under 5 eV.", "At 633 nm, by axis, ε is −8.8 + 24i across c and −3.7 + 5.6i along c. Depending on the polarisation, it reflects 64% across c and 52% along c, a contrast of 12 points.", "Between 0.5 and 5 eV, a small sphere of it in water absorbs with its most prominent peak at 4.92 eV, where its cross-section for each volume is 87 μm² per μm³ and ε is −0.86 + 3.2i for the polarisation that absorbs most. The sphere's plasmon needs ε₁ near −3.5 and a small ε₂.", "From 3.15 eV to 4.65 eV, ε₁ is negative for one polarisation and positive for another, and that is the widest of several such stretches. But to count as hyperbolic it has to be larger in size than ε₂ in both, and no such range is 0.05 eV wide. Within that stretch it comes nearest at 4.20 eV, where ε is −2.2 + 4.7i across c and 3.1 + 6.6i along c."]}, "run_times": {"this_property": ["r²SCAN single point with independent-particle optics (5 atoms, 600 k-points, 80 bands, k·p interpolation between the k-points): 56 s on 4 vCPUs (AMD EPYC)."]}}